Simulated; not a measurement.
{"formula": "Hg3GeS2F6", "space_group": "C2/m", "property": "effective masses", "method": {"name": "r²SCAN without spin–orbit coupling or phonons, as the bare bands' conductivity masses, averaged over each edge's carriers at 300 K", "program": "The DFT code and BoltzTraP2 26.3.1", "known_error": "In our tests against HSE06 with spin–orbit coupling, r²SCAN's mean masses were 8% off for the electrons of 12 semiconductors and 13% off for the holes of nine, which were mostly too light."}, "notes": ["A carrier's mass is the harmonic mean over directions.", "The distance to the next band is the least at one k-point, among the states within 0.1 eV of the edge.", "Coordinates of k are in the reciprocal axes of the conventional cell.", "The remaining notes are on the crystal's structure and ground state.", "The gap of a halide in r²SCAN is typically 25 to 35% too narrow, by our tests."], "caution": "Some of these results are doubtful; see the notes after them.", "values": {"electron_mass_mₑ": 0.61, "electron_masses_by_direction_mₑ": {"along b": 0.53, "at 9° from the normal to the bc plane": 0.58, "at 9° from c": 0.8}, "electron_density_of_states_mass_mₑ": 0.62, "effective_density_of_conduction_states_at_300_K_per_cm3": 1.2e+19, "conduction_bottom_at": "Γ", "distance_to_the_next_conduction_band_eV": 1.88, "hole_mass_mₑ": 2.8, "hole_masses_by_direction_mₑ": {"at 4° from c": 1.5, "at 4° from the normal to the bc plane": 4.0, "along b": 5.9}, "hole_density_of_states_mass_mₑ": 4.7, "effective_density_of_valence_states_at_300_K_per_cm3": 2.5e+20, "valence_top_at": "near k = (0.78, 0, −0.01)", "distance_to_the_next_valence_band_eV": 0.12}, "structure": {"cell": {"a": 13.124, "b": 6.839, "c": 4.798, "beta": 104.98}, "sites": [["Hg", "2a", 0, 0, 0], ["Hg", "4f", 0.25, 0.25, 0.5], ["Ge", "2d", 0, 0.5, 0.5], ["S", "4i", 0.188, 0, 0.151], ["F", "4i", 0.4075, 0, 0.7206], ["F", "8j", 0.0767, 0.3091, 0.7189]], "relaxed_in": "r²SCAN", "starting_structure": "a calculated one from the Alexandria database"}, "ground_state": {"method": "r²SCAN", "program": "dft", "energy_above_hull_meV_per_atom": 0, "magnetic_order": "none"}, "notes_on_the_results": {"notes": ["HSE06 puts the valence top at zone-boundary point k = (1, 0, 0), so the holes' masses may differ from these."]}, "run_times": {"this_property": ["r²SCAN single point with band energies, 5 runs (12 atoms, 48 k-points): from 8 s (bands at 80 k-points) to 18 s (bands at 291 k-points) on 16 vCPUs (Intel Xeon), summing to 61 s.", "r²SCAN single point with band energies (12 atoms, 48 k-points, bands at 1 k-point): 13 s on 4 vCPUs (Intel Xeon).", "BoltzTraP2, band interpolation and Boltzmann transport (12 atoms, 4 bands, 592 irreducible k-points): 8 s on 4 vCPUs (AMD EPYC).", "Together these used 18 vCPU-minutes."]}}